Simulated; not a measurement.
{"formula": "Ac2PuH8", "space_group": "Immm", "property": "magnetic ordering temperature, exchange couplings and magnons", "method": {"name": "r²SCAN linear response, with a classical Monte Carlo", "program": "The DFT code and UppASD 6.0.2", "known_error": "Our tests had too few crystals with such spins to give its error."}, "notes": ["The spins are turned slightly, with all the electrons free to relax, and the energy is mapped on E = −Σ J e·e over pairs of unit vectors, so a positive J favours parallel spins.", "The response is on a k-mesh of 135 points, with 232 empty bands and a smearing of 0.05 eV.", "The Curie–Weiss temperature is much rougher than an ordering temperature, and can have the wrong sign where couplings compete.", "With the same couplings, quantum spins S would have mean-field and Curie–Weiss temperatures (S + 1)/S times as large as these classical ones.", "The remaining notes are on the crystal's structure and ground state.", "A partly filled 5f shell has several states in r²SCAN, and a calculation can end in one that is up to 0.1 eV per atom above the lowest, with another gap and another ranking of the magnetic orders.", "r²SCAN puts the filled 5f levels of plutonium too high and the empty ones too low, so the real gap may be much wider than r²SCAN's.", "With spin–orbit coupling a gap in r²SCAN is usually too narrow, so it needn't be nearer the real one than the gap without.", "r²SCAN can choose the wrong magnetic order, or give one to a crystal that really has none."], "caution": "Some of these results are doubtful; see the notes after them.", "structure": {"cell": {"a": 4.079, "b": 5.623, "c": 12.129}, "sites": [["Ac", "4i", 0, 0, 0.3294], ["Pu", "2a", 0, 0, 0], ["H", "4h", 0, 0.2561, 0.5], ["H", "4j", 0.5, 0, 0.1733], ["H", "8l", 0, 0.2523, 0.1515]], "relaxed_in": "r²SCAN", "starting_structure": "a calculated one from the Alexandria database"}, "values": {"neel_temperature_K": null}, "ground_state": {"method": "r²SCAN", "program": "dft", "energy_above_hull_meV_per_atom": 37, "magnetic_order": "antiferromagnetic"}, "notes_on_the_results": {"notes": ["Because of the f moments of Pu, none of the figures below is given as a value.", "In this calculation it is an insulator, with a gap of 0.18 eV. That is judged on a k-mesh, between whose points so narrow a gap may close. Its spins are Pu 5.64 μB, with what they induce around them. Spin–orbit coupling is left out, and the functional describes the f moments of Pu badly, so what follows may be far from the truth.", "The chief couplings in meV, each with the first atom's number of such neighbours and how their spins lie: Pu–Pu +18.8 (2 at 4.08 Å, parallel), −10.2 (2 at 5.62 Å, opposed), −3.4 (4 at 6.95 Å, opposed), +0.9 (8 at 6.99 Å, half opposed), −0.6 (8 at 9.06 Å, half opposed).", "All of one atom's couplings add up to: Pu +73.4 meV. In such a sum each counts as positive where it favours this order. The model fades them out between 7 and 14 Å, and each sum is of the faded ones, though the chief couplings are given whole. In the model, parallel spins lie 33 meV per spin above this order, with the structure held.", "This order isn't quite stable in the model, but cooling it in UppASD finds nothing that is lower by a thousandth of its energy.", "In a classical Monte Carlo (UppASD) it orders at 91 K, against 284 K in mean field. In one direction its order has next to no stiffness, since its layers or chains are hardly coupled or since couplings cancel, and a lone layer or chain of such spins never quite orders. So the Monte Carlo's figure is only an estimate: the temperature at which the order spreads across the finite sample that was simulated, or across one of its layers. Whether and where the real crystal orders would depend on its anisotropy and on quantum fluctuations, which are left out. The Curie–Weiss temperature is +27 K for these classical spins.", "Magnons, by UppASD's linear spin-wave theory without anisotropy: their band is 39 meV wide, and long waves travel at 11 km/s in the fastest direction and 0.13 in the slowest.", "The remaining notes are on the crystal's structure and ground state.", "The ground state's moments on plutonium are the spins alone, without the orbital moments that spin–orbit coupling brings. The real moments on plutonium, and their order, may be quite different, or they may vanish."]}, "run_times": {"this_property": ["r²SCAN single point (22 atoms, 54 k-points, spin-polarised, light settings): 19 s on 16 vCPUs (Intel Xeon).", "r²SCAN single point with exchange couplings (22 atoms, 135 k-points, spin-polarised): 12 min on 16 vCPUs (Intel Xeon).", "UppASD, classical Heisenberg Monte Carlo temperature scan with the model's ground state and spin waves (2 spins and 88 couplings per cell, supercells of some thousands of spins): 35 s on 16 vCPUs (AMD EPYC).", "Together these used 3.6 vCPU-hours."]}}